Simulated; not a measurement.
{"property": "hyperfine couplings of a paramagnetic defect, as ESR and ENDOR would see them", "host": "silicon", "formula": "Si", "defect": "S on a site of Si next to an interstitial O", "symbol": "S_Si–O_i", "charge": 1, "spin_S": "1/2", "method": "Every coupling is calculated by DFT, and not measured, in the plane-wave PAW program VASP 6.6.1 (a patched build), with the tensors as in Szász, Hornos, Marsman and Gali (Phys. Rev. B 88, 075202). Each is under its method's name: the screened hybrid HSE06; DD-PBE0, an unscreened hybrid with a share of 1/ε∞ = 0.089 of exact exchange (with ε∞ from HSE06 in our DFT code); the meta-GGA r²SCAN; or the GGA PBEsol. With less exact exchange a trapped carrier tends to spread further. The cell has 216 sites, on r²SCAN's lattice from our DFT code, with the Γ point alone, a cutoff of 400 eV and the PAW files O, S_GW and Si_GW. The starting structure and the spin came from an earlier search over sites, shapes and spins, in r²SCAN and HSE06 in our DFT code. HSE06 relaxed it at that spin, aiming at forces under 0.05 eV/Å. Each method was then made self-consistent at that one structure and spin, from HSE06's orbitals. To show the one k-point's error, which is probably smaller in the hybrids, PBEsol was also run on a 2×2×2 Monkhorst–Pack mesh. The contact term includes VASP's perturbative term for the core's polarisation at O, which VASP finds with a GGA's potential in every method. It leaves out the frozen core's polarisation at S and Si. The calculation is scalar-relativistic, with no spin–orbit coupling, and so has no g shift and no orbital term. It has no vibrations either. Nuclear spins, moments and abundances are from EasySpin's table, after Stone (IAEA INDC(NDS)-0658 and 0650).", "lab_check": "For nuclei other than transition-metal guests' own, the method passed its check against 73 measured couplings of 45 centres: HSE06's median error in a coupling's size was 7%, with 65 within 30%. DD-PBE0's was 7%, r²SCAN's 10% and PBEsol's 19%. HSE06's median error in 16 measured quadrupole couplings' sizes was 8%, and 58 of 71 centres had the point group of their source's model. Signs weren't checked, and many of the measured values were read from abstracts or from others' tables. Another 8 measured centres have no finished calculation.", "known_error": "In tests in HSE06 on a few centres, the largest coupling of the atom with the most spin changed by up to 7% in a cell twice as large (5 centres, in SiC, AlN, Si₃N₄ and HfO₂), by up to 3% with a higher cutoff and finer grids (9 centres), and by under 1% when relaxed further (10). In the first two of those tests, weaker couplings changed by up to 11% and 6%. All of those were at the Γ point. For five more centres in smaller cells of InGaZnO₄, In₂O₃ and ZnO, three of them at a mean-value point, the higher cutoff and finer grids changed none by over 4%. In narrower gaps the spin reaches further, and the errors are larger: for Se⁺ in Si, in PBEsol, 512 sites on a mesh changed the nearest Si's coupling by about 20%, and a weaker one by over a factor of two. Each PAW file was tested on a few small radicals or free ions, against all-electron X2C in PySCF in the same functional, with the coupling's operator by our own code. Each isotope below has VASP's error in a for the worst test with s-like spin, and for the worst with pure p or d spin, whose a comes from polarisation alone, where there was such a test. Those errors are percentages of the all-electron HSE06 value, and a positive one lies on the side away from zero. With p or d spin, much of r²SCAN's and PBEsol's difference from HSE06 in a is this error in the core's treatment, so b and the atoms' spins compare the functionals more fairly. The field gradients weren't tested in that way. Quadrupole couplings of B, Zn, Ga, Ge and In may be somewhat off. Searching 61 defects again, with three times the random moves, found a lower state at 7 of their 183 stable charges (4%).", "definitions": "Couplings are for H = S·A·I, with the state's whole spin S, and include the sign of the isotope's magnetic moment. The isotropic part a is the contact term. The axial part b is half of the dipolar principal value of largest size, so an axial tensor has a + 2b along its axis and a − b across it. At g = 2, 28.0 MHz splits a line by 1 mT. Vzz is the electric field gradient's principal value of largest size, and η is |Vxx − Vyy|/|Vzz|. In the methods other than HSE06, b and Vzz are from the principal values whose axes lie nearest to HSE06's. An atom's spin is the net spin, in electrons, of all the space that is nearer to it than to any other atom, so a vacancy's is shared among its neighbours. The parts by angular momentum are those within its PAW sphere, which misses much of a diffuse orbital and can take in some of a neighbour's. Places are in Å from the defect's middle. They and the axes are in the Cartesian frame of the primitive cell below. A small v is a vacancy.", "structure_in_HSE06": {"in_words": "One O lies between the sites, with 2 Si at 1.60 to 1.64 Å. One S lies 0.35 Å from a 4-fold site of Si, with 3 Si at 2.26 to 2.36 Å and 1 O at 2.81 Å. Those two atoms are 2.81 Å apart. Of the host's other atoms, these have drawn apart: Si–Si from 2.36 to 3.15 Å.", "atoms_as_element_x_y_z_spin": ["O 1.04 0.08 -0.94 0.00", "S -1.04 -0.08 0.94 0.06", "Si 0.31 1.32 -0.24 0.02", "Si 2.14 -0.55 -1.98 0.00", "Si -2.29 1.18 2.33 0.02", "Si -2.18 -1.59 -0.48 0.02", "Si 0.78 -1.82 2.43 0.47", "Si 0.64 -1.75 -3.29 0.00", "Si 3.44 -1.76 -0.47 0.00", "Si 1.90 2.49 1.03 0.00", "Si -0.89 2.54 -1.81 0.01"]}, "spin_on_all_atoms_by_element": {"HSE06": {"O": 0.0, "S": 0.06, "Si": 0.93}, "DD-PBE0": {"O": 0.01, "S": 0.06, "Si": 0.94}, "r²SCAN": {"O": 0.0, "S": 0.06, "Si": 0.94}, "PBEsol": {"O": 0.01, "S": 0.05, "Si": 0.94}, "PBEsol on the mesh": {"O": 0.01, "S": 0.06, "Si": 0.94}}, "isotopes": {"³³S": {"I": "3/2", "γ/2π_MHz/T": 3.272, "Q_barn": -0.0678, "natural_abundance_percent": 0.76, "tests_on_radicals": {"with s-like spin": {"all_electron_a_in_HSE06_MHz": 230, "VASP's_error_percent": {"HSE06": 1, "r²SCAN": -3, "PBEsol": 3}}, "with pure p spin": {"all_electron_a_in_HSE06_MHz": 34.3, "VASP's_error_percent": {"HSE06": -1, "r²SCAN": -18, "PBEsol": 18}}, "VASP's_error_in_b_in_HSE06_percent": 0}}, "¹⁷O": {"I": "5/2", "γ/2π_MHz/T": -5.774, "Q_barn": -0.0256, "natural_abundance_percent": 0.038, "tests_on_radicals": {"with s-like spin": {"all_electron_a_in_HSE06_MHz": -275, "VASP's_error_percent": {"HSE06": 3, "r²SCAN": 15, "PBEsol": 6}}, "with pure p spin": {"all_electron_a_in_HSE06_MHz": -58.8, "VASP's_error_percent": {"HSE06": 5, "r²SCAN": 69, "PBEsol": 19}}, "VASP's_error_in_b_in_HSE06_percent": 2}}, "²⁹Si": {"I": "1/2", "γ/2π_MHz/T": -8.465, "natural_abundance_percent": 4.6832, "tests_on_radicals": {"with s-like spin": {"all_electron_a_in_HSE06_MHz": -416, "VASP's_error_percent": {"HSE06": 1, "r²SCAN": -5, "PBEsol": 2}}, "with pure p spin": {"all_electron_a_in_HSE06_MHz": -145, "VASP's_error_percent": {"HSE06": 3, "r²SCAN": -15, "PBEsol": 8}}, "VASP's_error_in_b_in_HSE06_percent": -1}}}, "about_the_shells": "No symmetry was imposed on the runs. The approximate point group has those of the crystal's operations that keep the nearby atoms within 0.07 Å (0.2 Å in a flexible network, if its bonds match), and the main spins and their couplings within 15%, in HSE06 or on a mesh if one was run. Spins and tensors are averaged over it, since the supercell and its k-point often have less symmetry than the defect. Where they split like nuclei by more than that, the group found is too low. A shell is the nuclei of one element that lie about as far from the defect's middle and whose principal values match within about 5% of the largest, by symmetry or by chance. Its values are their mean, and its place, neighbours and axis are those of one of them. Only the defect's own atoms, those with the most spin and the most strongly coupled are given, and none that lies nearly as close to the defect's image in the next cell. The values are for one frozen structure, whose spin can be gathered on fewer atoms than ESR finds. A real centre that hops or tunnels between like distortions shows their average, and one on another of the host's sites may differ.", "approximate_point_group": "C1", "shells": [{"nucleus": "³³S", "count": 1, "role": "the defect's own", "place_Å": "-1.04 -0.08 0.94", "from_the_nearest_atom_with_the_most_spin_Å": 2.93, "neighbours": "3 Si at 2.26 to 2.36 Å", "spin_on_each_atom": {"HSE06": 0.062, "DD-PBE0": 0.056, "r²SCAN": 0.058, "PBEsol": 0.05, "PBEsol on the mesh": 0.058}, "spin_in_its_sphere_in_HSE06": {"s": 0.024, "p": 0.011, "d": 0.003}, "isotropic_a_MHz": {"HSE06": 133, "DD-PBE0": 134, "r²SCAN": 137, "PBEsol": 129, "PBEsol on the mesh": 134}, "axial_b_MHz": {"HSE06": 1.62, "DD-PBE0": 1.23, "r²SCAN": 1.36, "PBEsol": 0.85, "PBEsol on the mesh": 1.64}, "principal_values_in_HSE06_MHz": [136, 132, 131], "axis_of_b_in_HSE06": "-0.56 0.66 -0.49", "quadrupole_coupling_eQVzz/h_MHz": {"HSE06": 15.1, "DD-PBE0": 14.1, "r²SCAN": 14.4, "PBEsol": 12.6, "PBEsol on the mesh": 12.7}, "η_in_HSE06": 0.49}, {"nucleus": "¹⁷O", "count": 1, "role": "the defect's own", "place_Å": "1.04 0.08 -0.94", "from_the_nearest_atom_with_the_most_spin_Å": 3.88, "neighbours": "2 Si at 1.60 to 1.64 Å", "spin_on_each_atom": {"HSE06": 0.004, "DD-PBE0": 0.005, "r²SCAN": 0.004, "PBEsol": 0.005, "PBEsol on the mesh": 0.005}, "spin_in_its_sphere_in_HSE06": {"p": 0.002}, "isotropic_a_MHz": {"HSE06": -0.46, "DD-PBE0": -0.51, "r²SCAN": -0.39, "PBEsol": -0.66, "PBEsol on the mesh": -0.45}, "core's_part_of_a_in_HSE06_MHz": 0.31, "axial_b_MHz": {"HSE06": -0.48, "DD-PBE0": -0.56, "r²SCAN": -0.55, "PBEsol": -0.64, "PBEsol on the mesh": -0.58}, "principal_values_in_HSE06_MHz": [-1.42, 0.11, -0.06], "axis_of_b_in_HSE06": "0.04 0.85 -0.52", "quadrupole_coupling_eQVzz/h_MHz": {"HSE06": -5.17, "DD-PBE0": -5.02, "r²SCAN": -4.92, "PBEsol": -4.78, "PBEsol on the mesh": -4.82}, "η_in_HSE06": 0.32}, {"nucleus": "²⁹Si", "count": 1, "role": "the one with the most spin in HSE06", "place_Å": "0.78 -1.82 2.43", "neighbours": "3 Si at 2.31 to 2.32 Å", "spin_on_each_atom": {"HSE06": 0.468, "DD-PBE0": 0.406, "r²SCAN": 0.45, "PBEsol": 0.313, "PBEsol on the mesh": 0.347}, "spin_in_its_sphere_in_HSE06": {"s": 0.023, "p": 0.168, "d": -0.001}, "isotropic_a_MHz": {"HSE06": -185, "DD-PBE0": -141, "r²SCAN": -207, "PBEsol": -103, "PBEsol on the mesh": -121}, "axial_b_MHz": {"HSE06": -53.1, "DD-PBE0": -46.9, "r²SCAN": -51.7, "PBEsol": -36.3, "PBEsol on the mesh": -40.4}, "principal_values_in_HSE06_MHz": [-291, -132, -132], "axis_of_b_in_HSE06": "0.58 -0.58 0.58"}, {"nucleus": "²⁹Si", "count": 1, "place_Å": "3.35 -4.40 2.29", "from_the_nearest_atom_with_the_most_spin_Å": 3.64, "neighbours": "4 Si at 2.35 to 2.36 Å", "spin_on_each_atom": {"HSE06": 0.031, "DD-PBE0": 0.029, "r²SCAN": 0.029, "PBEsol": 0.027, "PBEsol on the mesh": 0.028}, "spin_in_its_sphere_in_HSE06": {"s": 0.004, "p": 0.006, "d": 0.002}, "isotropic_a_MHz": {"HSE06": -36.2, "DD-PBE0": -30.9, "r²SCAN": -34.5, "PBEsol": -23.4, "PBEsol on the mesh": -24.1}, "axial_b_MHz": {"HSE06": -2.72, "DD-PBE0": -2.49, "r²SCAN": -2.67, "PBEsol": -2.16, "PBEsol on the mesh": -2.14}, "principal_values_in_HSE06_MHz": [-41.6, -34.5, -32.4], "axis_of_b_in_HSE06": "0.44 -0.45 0.78"}, {"nucleus": "²⁹Si", "count": 1, "place_Å": "3.34 -1.66 5.03", "from_the_nearest_atom_with_the_most_spin_Å": 3.65, "neighbours": "4 Si at 2.35 to 2.36 Å", "spin_on_each_atom": {"HSE06": 0.028, "DD-PBE0": 0.027, "r²SCAN": 0.026, "PBEsol": 0.025, "PBEsol on the mesh": 0.025}, "spin_in_its_sphere_in_HSE06": {"s": 0.004, "p": 0.005, "d": 0.002}, "isotropic_a_MHz": {"HSE06": -32.7, "DD-PBE0": -29.6, "r²SCAN": -31.7, "PBEsol": -25.1, "PBEsol on the mesh": -22.6}, "axial_b_MHz": {"HSE06": -2.36, "DD-PBE0": -2.16, "r²SCAN": -2.33, "PBEsol": -1.85, "PBEsol on the mesh": -1.86}, "principal_values_in_HSE06_MHz": [-37.4, -31.2, -29.4], "axis_of_b_in_HSE06": "-0.44 0.79 -0.43"}, {"nucleus": "²⁹Si", "count": 1, "place_Å": "0.60 -4.39 5.03", "from_the_nearest_atom_with_the_most_spin_Å": 3.66, "neighbours": "4 Si at 2.35 to 2.36 Å", "spin_on_each_atom": {"HSE06": 0.028, "DD-PBE0": 0.027, "r²SCAN": 0.026, "PBEsol": 0.025, "PBEsol on the mesh": 0.026}, "spin_in_its_sphere_in_HSE06": {"s": 0.003, "p": 0.005, "d": 0.002}, "isotropic_a_MHz": {"HSE06": -31.3, "DD-PBE0": -27.6, "r²SCAN": -30.0, "PBEsol": -22.4, "PBEsol on the mesh": -21.3}, "axial_b_MHz": {"HSE06": -2.35, "DD-PBE0": -2.13, "r²SCAN": -2.28, "PBEsol": -1.82, "PBEsol on the mesh": -1.85}, "principal_values_in_HSE06_MHz": [-36.0, -29.9, -28.0], "axis_of_b_in_HSE06": "0.78 -0.45 0.43"}, {"nucleus": "²⁹Si", "count": 1, "place_Å": "4.70 -5.76 0.93", "from_the_nearest_atom_with_the_most_spin_Å": 5.75, "neighbours": "4 Si at 2.35 to 2.36 Å", "spin_on_each_atom": {"HSE06": 0.019, "DD-PBE0": 0.018, "r²SCAN": 0.019, "PBEsol": 0.016, "PBEsol on the mesh": 0.018}, "spin_in_its_sphere_in_HSE06": {"s": 0.003, "p": 0.006}, "isotropic_a_MHz": {"HSE06": -27.8, "DD-PBE0": -27.3, "r²SCAN": -27.8, "PBEsol": -26.6, "PBEsol on the mesh": -25.1}, "axial_b_MHz": {"HSE06": -1.95, "DD-PBE0": -1.78, "r²SCAN": -1.9, "PBEsol": -1.49, "PBEsol on the mesh": -1.75}, "principal_values_in_HSE06_MHz": [-31.7, -26.1, -25.6], "axis_of_b_in_HSE06": "-0.54 0.55 0.64"}, {"nucleus": "²⁹Si", "count": 1, "place_Å": "-0.76 -5.75 6.39", "from_the_nearest_atom_with_the_most_spin_Å": 5.78, "neighbours": "4 Si at 2.35 to 2.36 Å", "spin_on_each_atom": {"HSE06": 0.019, "DD-PBE0": 0.018, "r²SCAN": 0.019, "PBEsol": 0.017, "PBEsol on the mesh": 0.018}, "spin_in_its_sphere_in_HSE06": {"s": 0.003, "p": 0.006}, "isotropic_a_MHz": {"HSE06": -27.6, "DD-PBE0": -27.8, "r²SCAN": -27.9, "PBEsol": -28.0, "PBEsol on the mesh": -26.0}, "axial_b_MHz": {"HSE06": -1.88, "DD-PBE0": -1.76, "r²SCAN": -1.85, "PBEsol": -1.53, "PBEsol on the mesh": -1.72}, "principal_values_in_HSE06_MHz": [-31.3, -25.9, -25.4], "axis_of_b_in_HSE06": "0.65 0.53 -0.54"}], "agreement_between_methods": {"about": "Each is against HSE06. The overlap is 1 − Σ|s − s′|/Σ(|s| + |s′|) over all atoms, and is 1 where their spins are the same. The counts and the mean are over the shells above that have a principal value of 5 MHz or more in HSE06, and the mean is of the changes' sizes, in the principal value whose axis lies nearest to that of HSE06's largest.", "DD-PBE0": {"overlap_of_the_atoms'_spins": 0.93, "shells_with_the_same_sign_of_a": "7 of 7", "same_strongest_shell": true, "mean_change_in_the_largest_principal_value_percent": 8}, "r²SCAN": {"overlap_of_the_atoms'_spins": 0.95, "shells_with_the_same_sign_of_a": "7 of 7", "same_strongest_shell": true, "mean_change_in_the_largest_principal_value_percent": 3}, "PBEsol": {"overlap_of_the_atoms'_spins": 0.81, "shells_with_the_same_sign_of_a": "7 of 7", "same_strongest_shell": true, "mean_change_in_the_largest_principal_value_percent": 19}}, "host_crystal": {"space_group": "Fd-3m", "primitive_cell_Å": ["0.0000 2.7221 -2.7221", "-2.7221 -2.7221 0.0000", "0.0000 2.7221 2.7221"], "supercell_matrix": [[-3, -6, -3], [-3, 0, 3], [-3, 0, -3]], "nearest_image_Å": 16.3}, "run_times": ["a rough start in PBEsol or PBEsol+U, an HSE06 relaxation, and the couplings in HSE06 and then in the three other methods, and in PBEsol on a mesh, in VASP (217 atoms): 7,895 s on 32 vCPUs (AMD EPYC)."]}